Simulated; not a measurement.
{"formula": "Ba2La2Sb2O", "space_group": "I4/mmm", "property": "Mössbauer parameters", "of": {"nucleus": "121Sb"}, "method": {"name": "r²SCAN+rVV10", "program": "dft", "known_error": "In our tests its isomer shifts missed 16 measured ones by 0.5 mm/s on average, and its quadrupole couplings missed 83 measured ones of various elements, three of them Sb's, by 10% in the median."}, "notes": ["The parameters are for atoms at rest. Velocities are for the γ ray of 37.13 keV. The coupling is eQVzz, for the ground level's tabulated quadrupole moment Q of −543 mb (Stone, IAEA, INDC(NDS)-0833, 2021).", "The hyperfine field rests on the calculated magnetic order, leaves out its orbital and dipolar parts, and isn't given as a value. At Sb in Pd₂MnSb it was 15% too large (Phys. Rev. C 13, OSTI 7362589).", "The isomer shift is against InSb, from the density at the nucleus by a straight line that is fitted to the measured shifts of 16 sites. In our tests that line put InSb itself at +0.47 mm/s, and not at zero. How well it ranks similar crystals hasn't been tested.", "Spin–orbit coupling is left out, which can move the gradients at and beside Sb. In our tests it moved some heavy elements' by next to nothing, and Bi's in Bi₂Se₃ by over half.", "The gradients are those of the magnetic state, whose order, uneven filling of the orbitals or slight distortion can give a site a gradient or an asymmetry that the structure's symmetry forbids."], "caution": "The crystal's structure or ground state is in some doubt; see the notes after the results.", "structure": {"cell": {"a": 4.927, "c": 18.624}, "sites": [["Ba", "4e", 0, 0, 0.1758], ["La", "4c", 0, 0.5, 0], ["Sb", "4e", 0, 0, 0.3712], ["O", "2a", 0, 0, 0]], "relaxed_in": "r²SCAN+rVV10", "starting_structure": "a guess, made by putting other elements into another crystal's structure, and relaxing or resizing it with learned potentials"}, "values": {"sites": {"Sb": {"isomer_shift_mm_per_s": 1.41, "quadrupole_coupling_mm_per_s": 0.02, "Vzz_1e21_V_per_m2": -0.055, "asymmetry": 0, "Vzz_axis": "along c (towards a neighbouring Ba)", "contact_hyperfine_field_T": null}}}, "ground_state": {"method": "r²SCAN+rVV10", "program": "dft", "energy_above_hull_meV_per_atom": 18, "magnetic_order": "ferromagnetic", "kind_of_order_is_decided_in_this_method": false}, "notes_on_the_results": {"notes": ["At Sb the calculation gives a contact hyperfine field of −2.1 T, counted as positive along the crystal's net spin moment.", "By Löwdin's projections, Sb's valence shell holds 1.51 s and 3.91 p electrons, of which the p orbital along the axis of Vzz holds 1.30 electrons, and the two across it 1.30 each on average. These counts move charge from anions to cations, so they compare only between sites with like neighbours, and to about 0.03 electron. In our tests an imbalance of under 0.2 electron followed the gradient poorly. In a few test crystals an s electron was worth about −19 mm/s of shift, and a p electron +1.", "The remaining notes are on the crystal's structure and ground state.", "DFT often gives a metal weak moments that the real one lacks, so this one's may not be real."]}, "run_times": {"this_property": ["r²SCAN+rVV10 single point with electric field gradients, 2 runs (7 atoms, spin-polarised): 41 s (972 k-points) and 68 s (1,728 k-points) on 16 vCPUs (AMD EPYC).", "r²SCAN+rVV10 single point (7 atoms, 392 k-points, spin-polarised): 41 s on 16 vCPUs (AMD EPYC).", "Together these used 40 vCPU-minutes."]}}